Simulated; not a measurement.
{"material": "amorphous Ta₈₅La₁₅ oxide", "nominal_atomic_percent": {"La": 4.48, "O": 70.15, "Ta": 25.37}, "how_its_cells_were_made": "The learned potential PET-MAD-S 1.6 cooled 6 melts of about 100 atoms (starting temperature 4100 to 4400 K) at 91 to 98 K/ps, with its pressure corrected to DFT's, to 45% of their starting temperature, and then to 300 K in a few ps. VASP, in r²SCAN+rVV10 without spin, then relaxed each glass's atoms and volume at 0 K. Springs kept the hot anions from pairing. So fast a quench leaves more disorder than a real glass has, and the composition may really crystallise or unmix.", "cell": "Number 4 of 6. One cell's values scatter about the glass's.", "atoms_in_the_cell": {"La": 4, "O": 71, "Ta": 26}, "structure": {"method": "A learned potential's quench, last relaxed in r²SCAN+rVV10 by our DFT code.", "cubic_cell_side_angstrom": 11.187, "positions_angstrom": {"La": [[6.42, 0.04, 5.23], [0.68, 9.12, 3.46], [11.12, 4.73, 9.87], [8.16, 6.2, 1.0]], "O": [[9.5, 10.55, 3.39], [9.63, 6.9, 5.11], [2.95, 8.04, 2.98], [2.16, 1.12, 0.31], [6.14, 2.16, 3.24], [3.82, 3.09, 7.31], [10.89, 7.92, 9.84], [10.71, 6.45, 7.46], [0.44, 3.31, 0.68], [4.15, 5.74, 9.14], [2.15, 8.8, 10.36], [4.73, 1.24, 1.05], [6.54, 4.82, 2.18], [5.69, 7.8, 2.06], [3.16, 9.77, 7.67], [2.19, 10.01, 5.28], [7.54, 8.65, 0.5], [10.97, 2.98, 3.35], [7.95, 0.69, 9.03], [4.76, 4.24, 5.1], [10.41, 5.58, 0.77], [7.97, 9.48, 5.4], [6.3, 6.62, 10.61], [3.09, 2.85, 9.73], [1.69, 1.53, 6.61], [4.4, 0.6, 9.4], [10.1, 8.98, 1.3], [6.29, 6.91, 4.73], [1.94, 4.8, 2.34], [0.63, 2.16, 9.31], [0.62, 0.46, 4.14], [8.83, 3.2, 8.05], [7.59, 4.29, 10.46], [1.03, 7.58, 1.45], [10.27, 4.23, 5.88], [9.12, 1.69, 5.06], [4.95, 4.04, 11.1], [0.05, 5.86, 3.62], [6.23, 5.01, 7.71], [6.81, 2.3, 6.42], [5.89, 2.93, 9.01], [1.86, 5.95, 10.75], [8.29, 11.1, 0.7], [5.96, 10.21, 7.35], [3.2, 0.17, 3.19], [9.6, 2.3, 10.61], [7.65, 4.28, 5.06], [8.83, 9.19, 9.04], [9.08, 4.54, 2.64], [0.93, 7.74, 5.52], [2.68, 2.6, 4.12], [2.14, 7.33, 7.96], [4.56, 8.33, 9.54], [6.17, 9.97, 10.17], [1.88, 5.13, 5.3], [5.12, 9.48, 4.29], [8.26, 7.93, 3.11], [3.97, 5.85, 3.1], [3.81, 7.49, 5.58], [11.1, 10.78, 10.53], [3.9, 7.09, 0.42], [6.85, 10.67, 2.66], [1.29, 4.34, 7.92], [1.52, 10.07, 1.48], [8.98, 6.13, 9.68], [8.05, 7.33, 7.17], [4.25, 0.84, 5.7], [8.36, 2.07, 2.31], [6.74, 1.82, 11.09], [10.76, 0.95, 1.61], [4.36, 9.75, 0.82]], "Ta": [[5.55, 8.34, 0.21], [7.46, 3.7, 3.21], [5.8, 5.01, 9.7], [2.6, 6.59, 1.7], [9.44, 7.4, 8.51], [11.07, 4.53, 2.22], [7.99, 10.41, 10.13], [7.93, 7.68, 5.29], [3.09, 4.42, 4.12], [2.5, 8.44, 6.4], [0.45, 9.04, 11.14], [5.48, 3.6, 6.75], [3.14, 11.06, 1.41], [8.03, 2.59, 9.73], [4.83, 7.78, 3.81], [0.31, 1.49, 11.12], [2.57, 0.81, 5.04], [6.75, 1.12, 1.73], [8.75, 3.16, 6.15], [4.72, 10.11, 8.63], [8.49, 9.5, 2.16], [2.05, 2.73, 8.08], [10.31, 1.21, 3.4], [2.89, 7.1, 9.67], [4.68, 2.22, 10.48], [0.02, 5.93, 5.56]]}}, "density": {"method": "The volume that VASP's r²SCAN+rVV10 gave after the learned potential's quench.", "known_error": "It was 4% from the measured density (root mean square) in 45 oxide glasses and dense films.", "g_per_cm3": 7.59}, "thermal_conductivity": {"method": "Calculated by the harmonic theory of Allen and Feldman, in r²SCAN+rVV10 without spin, by our plane-wave PAW DFT code. That relaxed the cell's atoms again at its volume, to 0.003 eV/Å, and found its force constants by perturbation theory, at 500 eV and Γ. They were interpolated to 4×4×4 wavevectors, with the long-ranged forces of the Born charges. A mode's diffusivity sums its couplings to the others by the heat flux, and we gave that sum's delta function a Gaussian's standard deviation of 1 meV, which is four spacings of the lower half of the modes. The modes have Bose–Einstein statistics, and the structure is frozen at every temperature. Anharmonicity, the long free paths of sound waves, any electrons' heat and a film's interfaces are left out.", "known_error": "It usually reads low, and it failed its check on films. For about 55 bulk oxide glasses at room temperature, it gave a median 0.8 of the measured value, and 0.65 to 1.1 for eight in ten. About a quarter of those were measured as diffusivities, which we multiplied by our own heat capacities. For 19 oxide and nitride films the median was 0.8 too, but that range was 0.5 to 1.6, and it predicted the changes between one laboratory's films no better than assuming none. In–Zn and In–Ga–Zn oxides read 0.45 to 0.75, and no oxide of Hf or Zr could be checked. Other temperatures are nearly unchecked, and the cold values can be much lower still, as Si₃N₄'s was at 100 K.", "at_300_k_w_per_m_k": 0.674, "along_x_y_and_z_at_300_k_w_per_m_k": [0.665, 0.677, 0.68], "by_temperature_w_per_m_k": {"100 K": 0.356, "150 K": 0.477, "200 K": 0.563, "250 K": 0.627, "300 K": 0.674, "400 K": 0.736, "500 K": 0.773, "600 K": 0.796}}, "dielectric_response": {"method": "Perturbation theory in r²SCAN+rVV10 by our DFT code, on a shifted 2×2×2 mesh, with the ions' part from the harmonic modes at Γ. One soft mode can dominate that part in a cell.", "known_error": "These weren't themselves checked against measurements. In 356 oxide cells both constants were a median 2% above those of a method in VASP, whose static constant erred by about 25% against measured oxides. That one was 1.6 to 1.8 times too high for five of nine films with much La or Zr, and only 0.4 to 0.6 of the four highest measured constants, those of Nb₂O₅, SrTa₂O₆, LaLuO₃ and a bismuth borate.", "electronic_dielectric_constant": 4.3, "static_dielectric_constant": 21.2, "mean_born_charges_e": {"La": 4.43, "O": -2.49, "Ta": 6.11}}, "run_times": ["r²SCAN+rVV10 relaxation, perturbation theory with a field and Allen–Feldman sums in our DFT code (101 atoms): 669 s on 16 vCPUs (AMD EPYC)."]}